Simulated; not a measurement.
{"formula": "Ba12RhAu6", "space_group": "R-3", "property": "Bader charges", "method": {"name": "r²SCAN, with Bader's analysis of the density", "program": "our DFT code", "known_error": "In our tests on over 100 crystals, our DFT code's and VASP's mean charges of an element differed by 0.01 e in the median, and by about 0.3 e at most, in perchlorates, where our DFT code's match a calculation with all the electrons."}, "notes": ["A Bader charge is not an oxidation state: in a salt it's usually smaller, and in an alloy it also counts how the atoms share the space.", "Our own script averages the atoms' charges, and gives any maximum of the density on a bond between two like atoms of a non-metal or metalloid to those atoms.", "Electrons between the atoms, as in an electride, count as an atom's unless the density has a maximum there.", "The values leave out spin–orbit coupling."], "structure": {"cell": {"a": 14.378, "c": 13.653}, "sites": [["Ba", "18f", 0.0264, 0.2171, 0.3955], ["Ba", "18f", 0.0412, 0.1957, 0.8832], ["Rh", "3a", 0, 0, 0], ["Au", "18f", 0.0454, 0.2663, 0.6454]], "relaxed_in": "r²SCAN", "starting_structure": "a calculated one from the Alexandria database"}, "values": {"mean_charges_e": {"Ba": 1.03, "Rh": -1.89, "Au": -1.75}, "mean_basin_volumes_Å3": {"Ba": 37.5, "Rh": 43.7, "Au": 53.4}}, "ground_state": {"method": "r²SCAN", "program": "our DFT code", "energy_above_hull_meV_per_atom": 9, "magnetic_order": "none"}, "run_times": {"this_property": ["Our DFT code, r²SCAN single point with Bader charges (19 atoms, 128 k-points): 36 s on 16 vCPUs (Intel Xeon)."]}}